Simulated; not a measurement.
{"property": "XPS core-level shifts at a defect", "host": "bixbyite In₂O₃", "formula": "In2O3", "space_group": "Ia-3", "defect": "Pt on a site of In", "symbol": "Pt_In(+1)", "charge": 1, "series": ["Core-level shifts of the host's atoms around a guest on a site of In in bixbyite In₂O₃"], "method": "Every value is calculated by DFT, and not measured, in the plane-wave PAW program VASP 6.6.1. The cell has 160 sites, on a lattice from r²SCAN in our DFT code, with one mean-value k-point, a cutoff of 410 eV and the PAW files In_d, O and Pt. The start is the lowest state of this charge in an earlier search of many sites, shapes and spins, in r²SCAN and HSE06. Its relaxation is in the meta-GGA r²SCAN, as a closed shell. That state's bonds, charges and core levels are used to choose at most three atoms, within 5.5 Å of the defect. On that structure, r²SCAN, the screened hybrid HSE06 and the GGA PBEsol give each one's binding energy as the difference of two total energies (ΔSCF), without and with a whole core hole. Its electron leaves the cell, the valence electrons relax, and the atoms and the other core electrons are held. The hole has no spin, and there is no spin–orbit coupling. Such an energy holds a constant of the PAW file, so only its shift is given, from a reference in the same supercell. Our own code aligns each cell with the perfect one by its far atoms' core levels, and takes out the potential of a charged defect's images, as Kumagai and Oba's point charges (Phys. Rev. B 89, 195205) in the crystal's calculated static permittivity. Bader charges are from critic2, with the smooth valence density summed in the whole density's basins, so they can differ from all-electron ones. The warm-ups start from neutral atoms' density, which in a charged cell draws a harmless warning from VASP's mixer (BRMIX).", "definitions": "A positive shift is to a higher binding energy. It's that between two peaks of one sample, with one Fermi level, in the limit of few defects. A defect that moves the Fermi level also moves all the peaks together, which isn't counted. A charged defect's own potential is counted, with no screening by free carriers or by a nearby defect of the other sign. The initial-state part is from the Kohn–Sham core level in the ground state, and the screening part is the rest, which is negative where the electrons screen the hole better than at the reference. The final state is the one that an SCF with a closed shell reached, and there are no satellites, widths or intensities. Few atoms lie beside a dilute defect, so a shift doesn't show that its peak could be seen. A small v is a vacancy.", "lab_check": "This method missed its lab check, whose mark was a mean miss of 25%. On 36 shifts of a host's atom with one or two known bonds changed, r²SCAN's mean miss was 0.63 eV, or 56% of the measured shifts' mean size (59% in HSE06 and 52% in PBEsol). Of the 34 that were measured at 0.3 eV or more, it gave 33 the right sign and 1 almost no shift, but it gave the smaller shift of Si–H in silicon the wrong sign. All are lines of O, C, Si, Ge or As, so no metal's line was checked, and none was measured at a lone defect in a bulk crystal. They are of the same bond at a surface, at an interface or in a film, where its strain, screening and charge differ. Our shift was too large in 13 of the 14 where our defect was charged (mostly O–H), and too small in 15 of the 22 where it was neutral. On 6 shifts between two forms of a guest, mostly in heavily doped or implanted samples, r²SCAN's mean miss was 2.55 eV (89%), with every sign right. Most of that miss is from two shifts in SiO₂ between forms of opposite charge, which it made about 2.5 times too large.", "known_error": "In our tests in r²SCAN, a cell about twice as large moved 35 shifts at 16 charged defects by a mean 0.02 eV (1.5% of their mean size) and at most 0.08, and 12 shifts at 6 neutral ones by a mean 0.04 eV (6%) and at most 0.15, at a deep defect in silicon. A cutoff of 600 eV with harder PAW files for the light elements moved 20 shifts by a mean 0.01 eV (0.7%). Like atoms' core levels in the perfect cells differ by up to 0.04 eV, and mostly by under 0.01, so a shift of under 0.1 eV means little. Searching 47 defects again, with three times the random moves, found a state that was over 0.1 eV lower at 5 of their 154 stable charges (3%), all in oxides.", "notes": ["Pt's own line isn't given, as this defect is the reference for Pt's other forms in this crystal."], "lines": [{"line": "O 1s", "atom": "O2", "which": "the O whose bonds the defect changes most, or one of several such, which is on or near a site of its own, 2.0 Å from the nearest part of the defect", "neighbours_in_r²SCAN": "1 Pt at 2.04 Å and 3 In at 2.20 to 2.26 Å", "Bader_charge_in_r²SCAN_e": -1.13, "against": "the line of O in the perfect crystal", "shift_eV": {"r²SCAN": 0.76, "HSE06": 0.79, "PBEsol": 0.79}, "agreement_between_methods": "The three methods agree on the sign. They span 0.03 eV, or 4% of their mean size.", "parts_in_r²SCAN_eV": {"initial_state": 0.97, "screening": -0.21}, "alignment_and_images_included_in_r²SCAN_eV": 0.26, "reference_sites_in_r²SCAN": [{"neighbours": "4 In at 2.13 to 2.23 Å", "Bader_charge_e": -1.29}]}, {"line": "In 3d", "atom": "In14", "which": "of the In at and around the defect, the one with the largest initial-state shift, which is on or near a site of its own, 3.8 Å from the nearest part of the defect", "neighbours_in_r²SCAN": "6 O at 2.12 to 2.22 Å", "Bader_charge_in_r²SCAN_e": 1.93, "against": "the line of In on the same kind of site in the perfect crystal", "shift_eV": {"r²SCAN": 0.35, "HSE06": 0.36, "PBEsol": 0.34}, "shift_from_the_mean_line_of_all_its_sites_eV": {"r²SCAN": 0.37, "HSE06": 0.37, "PBEsol": 0.35}, "agreement_between_methods": "The three methods agree on the sign. They span 0.02 eV, or 6% of their mean size.", "parts_in_r²SCAN_eV": {"initial_state": 0.38, "screening": -0.03}, "alignment_and_images_included_in_r²SCAN_eV": 0.24, "reference_sites_in_r²SCAN": [{"share": 0.25, "neighbours": "6 O at 2.18 Å", "Bader_charge_e": 1.94, "shift_from_the_mean_eV": -0.04}, {"is_this_atom's": true, "share": 0.75, "neighbours": "6 O at 2.13 to 2.23 Å", "Bader_charge_e": 1.93, "shift_from_the_mean_eV": 0.01}]}], "structure_in_r²SCAN": {"shape": "One Pt lies on a 6-fold site of In, with 6 O at 2.04 Å. The site of In that holds Pt is of kind 1 of 2, which has 6 O at 2.18 Å in the perfect crystal.", "largest_force_eV_per_Å": 0.02, "triplet_above_the_closed_shell_at_this_structure_and_k_point_eV": 2.23, "nearest_and_most_shifted_atoms": {"columns": "atom, x, y and z (Å from the defect's middle), Bader charge (e), and initial-state shift (eV; In 3d and O 1s) from its own site in the perfect crystal, or for one of the defect's own atoms from its reference", "rows": ["Pt1 0.000 0.000 0.000 +1.51 –", "O2 1.285 -0.887 1.316 -1.13 +0.97", "O3 -0.887 1.317 1.285 -1.13 +0.97", "O4 -1.317 -1.284 0.887 -1.13 +0.97", "O5 -1.285 0.887 -1.317 -1.13 +0.97", "O6 0.887 -1.317 -1.285 -1.13 +0.97", "O7 1.317 1.285 -0.887 -1.13 +0.97", "In8 0.019 -2.538 2.188 +1.92 +0.37", "In9 -2.188 -0.018 2.538 +1.92 +0.37", "In10 -2.538 2.189 0.018 +1.92 +0.37", "In11 2.538 -2.188 -0.018 +1.92 +0.37", "In12 2.188 0.018 -2.538 +1.92 +0.37", "In13 -0.018 2.538 -2.189 +1.92 +0.37", "In14 0.023 2.526 2.879 +1.93 +0.38", "In15 -2.526 -2.879 -0.023 +1.93 +0.38", "In16 2.880 0.023 2.526 +1.93 +0.38", "In17 -0.023 -2.526 -2.880 +1.93 +0.38"]}, "primitive_cell_Å": ["5.0785 5.0785 5.0785", "5.0785 -5.0785 -5.0785", "-5.0785 5.0785 -5.0785"], "supercell_matrix": [[-1, 1, 0], [-1, -1, -2], [-1, -2, -1]], "nearest_image_Å": 14.4}, "run_times": ["r²SCAN relaxation in VASP, with core levels and a triplet's single point (160 atoms): 1,690 s on 16 vCPUs (AMD EPYC).", "r²SCAN relaxation of the perfect cell in VASP, with core levels and Bader charges (160 atoms): 545 s on 16 vCPUs (AMD EPYC).", "r²SCAN single point in VASP, and its Bader charges in critic2, 2 runs (160 atoms): 353 to 965 s each on 16 vCPUs (AMD EPYC).", "r²SCAN single points without a core hole and with each, in VASP, from a semilocal warm-up, 3 runs (160 atoms): 1,473 to 2,514 s each on 16 vCPUs (AMD EPYC, Intel Xeon).", "HSE06 single point without a core hole, in VASP, from a semilocal warm-up, 2 runs (160 atoms): 1,614 to 2,759 s each on 16 vCPUs (AMD EPYC, Intel Xeon).", "HSE06 single point with a core hole, in VASP, from a semilocal warm-up, 5 runs (160 atoms): 1,408 to 2,764 s each on 16 vCPUs (AMD EPYC, Intel Xeon).", "PBEsol single points without a core hole and with each, in VASP, from a semilocal warm-up, 3 runs (160 atoms): 446 to 1,126 s each on 16 vCPUs (AMD EPYC, Intel Xeon).", "PBEsol single point without a core hole, in VASP, from a semilocal warm-up (160 atoms): 215 s on 16 vCPUs (AMD EPYC)."]}